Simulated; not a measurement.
{"material": "amorphous Be₀.₈Ti₀.₂O₁.₂ on 4H-SiC", "family": "amorphous insulators on GaN and silicon carbide", "design": {"channel": "4H-SiC", "host": "Be", "guest": "Ti", "share": 0.2, "nitrogen": 0}, "what": "one cell of amorphous Be₀.₈Ti₀.₂O₁.₂", "formula": "Be48Ti12O72", "method": "Quenched from the melt with the learned potential PET-MAD, which also gave the vibrations, and relaxed with its cell in r²SCAN (our DFT code). The gap with vibrations is from one snapshot, so its difference from the gap at rest is noisy. A gap is at Γ. It passes over one filled level for every 20 anions, and up to as many empty ones that are spread over fewer than ten atoms. The optical permittivity is from r²SCAN in VASP.", "check_against_measurements": {"summary": "Barriers for holes were compared with 18 photoemission values from three groups, mostly of simple oxides on GaN. A change of insulator within one group's values was 0.63 eV off, against 1.03 eV for predicting no change, but among the metal oxides alone it was hardly better than predicting no change. Barriers for electrons failed the same check (1.6 eV off, no better than no change), and oxynitrides, the interface's own dipole and the other properties are unchecked.", "properties": {"barrier for holes": {"bar": "missed, with an error in a change of 0.63 eV, where 0.5 was allowed and predicting no change gives 1.03", "least_change_taken_as_resolved": "0.65 eV"}}, "failed": {"barrier for electrons": "an error in a change of 1.63 eV, against a bar of 0.50 and 1.60 for predicting no change"}}, "known_limit": "Against 12 measured cases on GaN and SiC, ten of this method's conduction edges were within about 0.8 eV, as often high as low. MgO's was about 3 eV too low, and that of an oxide of Al and Ti 1.5 eV too high. So a change in the barrier for electrons between insulators was no better than predicting none.", "caveats": ["By our own rule, a cell is partly crystallised if its cations' strongest Bragg peak is over half a perfect crystal's. Glassy ones have 0.15 to 0.4 of it, and some lie between.", "The hybrid's gaps of these glasses can miss those of real films by about 2 eV either way. Silica's is 9.9 eV against a measured 8.9 (Afanas'ev and Stesmans, 2000), and MgO's barriers on GaN are 2.3 eV for holes and 0.1 for electrons, against a measured 1.2 and 2.8 (Supardan and colleagues, 2019)."], "quench_ps": 15.3, "partly_crystallised": false, "density_g_cm3": 2.714, "optical_permittivity_zz": 3.162, "gap_ev": {"r2scan": 3.698, "hse06": 5.017, "dielectric_dependent_pbe0": 6.476, "dielectric_dependent_pbe0_with_vibrations": 5.997}, "cations": {"Be": {"anions_around": 3.583, "median_bond_angstrom": 1.606}, "Ti": {"anions_around": 5.25, "median_bond_angstrom": 1.908}}, "largest_force_left_ev_angstrom": 0.05, "structure_from_learned_potential": {"lattice_angstrom": [[11.002, 0.0, 0.0], [0.0, 11.002, 0.0], [0.0, 0.0, 11.002]], "sites_fractional": [["O", 0.4638, 0.0011, 0.9403], ["Be", 0.9892, 0.9447, 0.683], ["Be", 0.1498, 0.8423, 0.4228], ["Ti", 0.4735, 0.4879, 0.9089], ["O", 0.8321, 0.4627, 0.741], ["O", 0.0044, 0.3459, 0.1749], ["O", 0.0454, 0.054, 0.5981], ["O", 0.3125, 0.6047, 0.0955], ["Be", 0.878, 0.3402, 0.1153], ["O", 0.0447, 0.1845, 0.3678], ["Be", 0.9397, 0.7336, 0.4977], ["O", 0.5947, 0.1784, 0.0104], ["O", 0.4992, 0.7243, 0.2342], ["Be", 0.3462, 0.1398, 0.2034], ["O", 0.8441, 0.9965, 0.7073], ["O", 0.9277, 0.865, 0.5624], ["Ti", 0.9268, 0.6051, 0.064], ["Ti", 0.3343, 0.4836, 0.4973], ["Be", 0.359, 0.2941, 0.6935], ["O", 0.4677, 0.4884, 0.2507], ["O", 0.464, 0.9836, 0.5747], ["O", 0.2296, 0.0799, 0.2373], ["Be", 0.5153, 0.97, 0.7066], ["O", 0.7251, 0.8305, 0.2294], ["O", 0.2838, 0.8584, 0.4611], ["Be", 0.1975, 0.8455, 0.0376], ["O", 0.3375, 0.341, 0.4107], ["O", 0.0192, 0.0995, 0.166], ["Be", 0.0702, 0.1725, 0.8967], ["Be", 0.566, 0.0701, 0.3263], ["Be", 0.1747, 0.0825, 0.3715], ["Be", 0.7231, 0.348, 0.494], ["O", 0.8397, 0.7232, 0.9805], ["Ti", 0.4963, 0.3292, 0.3105], ["Be", 0.8118, 0.7127, 0.2794], ["O", 0.9985, 0.3659, 0.5332], ["Be", 0.118, 0.7644, 0.8434], ["Be", 0.3557, 0.4744, 0.1411], ["O", 0.1244, 0.7399, 0.989], ["Be", 0.3376, 0.9444, 0.9563], ["O", 0.202, 0.666, 0.7769], ["O", 0.6635, 0.619, 0.6784], ["Be", 0.1829, 0.6179, 0.0385], ["Be", 0.6873, 0.1984, 0.1404], ["Be", 0.1183, 0.3845, 0.6183], ["O", 0.7796, 0.4853, 0.4951], ["O", 0.6649, 0.3601, 0.637], ["Ti", 0.2928, 0.3052, 0.9775], ["O", 0.4394, 0.3949, 0.0381], ["Be", 0.7278, 0.5995, 0.417], ["O", 0.0846, 0.7261, 0.4589], ["O", 0.1255, 0.2779, 0.9724], ["O", 0.4175, 0.4359, 0.6346], ["Be", 0.9172, 0.4797, 0.5229], ["O", 0.7092, 0.9554, 0.9122], ["Be", 0.7564, 0.1265, 0.3953], ["Be", 0.7332, 0.4993, 0.6399], ["Be", 0.1069, 0.389, 0.0854], ["Be", 0.9875, 0.0521, 0.3076], ["Be", 0.3433, 0.9801, 0.4976], ["O", 0.6729, 0.869, 0.565], ["Be", 0.1492, 0.056, 0.1256], ["O", 0.4062, 0.7153, 0.6136], ["O", 0.861, 0.0207, 0.3667], ["O", 0.5828, 0.8147, 0.0222], ["O", 0.5704, 0.5746, 0.035], ["O", 0.0773, 0.5239, 0.0335], ["O", 0.5226, 0.8475, 0.7714], ["O", 0.8169, 0.4677, 0.0795], ["Be", 0.7341, 0.3639, 0.7698], ["Be", 0.5306, 0.3511, 0.5837], ["O", 0.1493, 0.1104, 0.7995], ["O", 0.9456, 0.1054, 0.9282], ["Ti", 0.8055, 0.0753, 0.8426], ["O", 0.5394, 0.9294, 0.3527], ["Be", 0.1923, 0.5207, 0.8], ["O", 0.8207, 0.2169, 0.0977], ["O", 0.4293, 0.6586, 0.8851], ["O", 0.9675, 0.5938, 0.5952], ["O", 0.0584, 0.88, 0.7901], ["O", 0.4041, 0.2554, 0.8296], ["O", 0.3562, 0.1665, 0.0652], ["O", 0.6294, 0.0963, 0.4709], ["O", 0.8418, 0.973, 0.11], ["O", 0.219, 0.2689, 0.6274], ["Be", 0.7792, 0.9774, 0.244], ["O", 0.3567, 0.624, 0.4077], ["Be", 0.588, 0.8271, 0.2753], ["O", 0.1843, 0.5077, 0.549], ["Be", 0.5388, 0.1206, 0.5873], ["Be", 0.1542, 0.9744, 0.8438], ["Ti", 0.3593, 0.753, 0.7736], ["O", 0.8131, 0.2494, 0.4387], ["O", 0.2744, 0.0973, 0.4703], ["O", 0.0842, 0.4485, 0.7481], ["Be", 0.036, 0.2274, 0.234], ["O", 0.2458, 0.3803, 0.1294], ["O", 0.9283, 0.676, 0.2016], ["O", 0.4455, 0.2272, 0.5906], ["O", 0.2967, 0.4557, 0.8722], ["O", 0.8286, 0.7022, 0.418], ["Ti", 0.7523, 0.847, 0.0436], ["Be", 0.0958, 0.6166, 0.5404], ["Be", 0.3161, 0.2256, 0.5098], ["O", 0.1784, 0.9828, 0.0063], ["Be", 0.566, 0.9038, 0.9056], ["O", 0.5858, 0.6477, 0.448], ["Be", 0.4739, 0.1086, 0.0212], ["Be", 0.3445, 0.739, 0.487], ["Be", 0.9856, 0.9793, 0.4889], ["O", 0.6838, 0.0927, 0.2468], ["O", 0.4593, 0.1639, 0.283], ["O", 0.7128, 0.5829, 0.2671], ["Be", 0.9532, 0.2605, 0.4533], ["Be", 0.9603, 0.5042, 0.7167], ["Ti", 0.5842, 0.725, 0.5994], ["O", 0.6031, 0.3963, 0.8515], ["Be", 0.4839, 0.6202, 0.3347], ["O", 0.6342, 0.3272, 0.2006], ["Be", 0.8, 0.9066, 0.6067], ["Ti", 0.4502, 0.7145, 0.0756], ["Ti", 0.5725, 0.2215, 0.8513], ["O", 0.7508, 0.2299, 0.8204], ["Be", 0.1397, 0.14, 0.6617], ["Be", 0.5857, 0.9562, 0.4849], ["O", 0.581, 0.3583, 0.4418], ["O", 0.0819, 0.9608, 0.3789], ["Ti", 0.657, 0.4883, 0.1504], ["Be", 0.9039, 0.1012, 0.0742], ["O", 0.2846, 0.8929, 0.828], ["O", 0.5822, 0.0932, 0.731], ["O", 0.3367, 0.8381, 0.0581]]}, "structure_after_r2scan": {"lattice_angstrom": [[10.904, 0.057, -0.27], [0.057, 11.012, -0.13], [-0.27, -0.13, 11.009]], "sites_fractional": [["O", 0.464, 0.9993, 0.9386], ["Be", 0.9888, 0.9528, 0.6747], ["Be", 0.1512, 0.8441, 0.4324], ["Ti", 0.4691, 0.4887, 0.9063], ["O", 0.8355, 0.4662, 0.7553], ["O", 0.0065, 0.3454, 0.1719], ["O", 0.0442, 0.0587, 0.5927], ["O", 0.313, 0.6058, 0.09], ["Be", 0.8746, 0.3367, 0.1164], ["O", 0.0444, 0.1862, 0.3644], ["Be", 0.9496, 0.7315, 0.5085], ["O", 0.5933, 0.1801, 0.0119], ["O", 0.4987, 0.7235, 0.2359], ["Be", 0.3452, 0.1362, 0.1986], ["O", 0.8418, 0.0046, 0.7004], ["O", 0.9261, 0.8697, 0.5575], ["Ti", 0.9157, 0.5942, 0.0637], ["Ti", 0.3337, 0.4861, 0.501], ["Be", 0.3619, 0.2955, 0.6931], ["O", 0.4681, 0.4884, 0.2493], ["O", 0.4698, 0.9853, 0.5746], ["O", 0.2315, 0.0747, 0.2329], ["Be", 0.5211, 0.9698, 0.7069], ["O", 0.7266, 0.8283, 0.2334], ["O", 0.2912, 0.8588, 0.4508], ["Be", 0.1977, 0.8426, 0.0248], ["O", 0.3358, 0.3417, 0.4134], ["O", 0.0182, 0.0966, 0.1641], ["Be", 0.0616, 0.1727, 0.8976], ["Be", 0.5656, 0.0695, 0.327], ["Be", 0.1794, 0.0765, 0.3665], ["Be", 0.7266, 0.3505, 0.4987], ["O", 0.8342, 0.7146, 0.9769], ["Ti", 0.4925, 0.3298, 0.3127], ["Be", 0.8141, 0.7089, 0.2828], ["O", 0.0021, 0.3742, 0.525], ["Be", 0.1138, 0.7642, 0.825], ["Be", 0.3576, 0.4764, 0.1371], ["O", 0.1332, 0.7342, 0.9659], ["Be", 0.3397, 0.9417, 0.9533], ["O", 0.1871, 0.6664, 0.7423], ["O", 0.6647, 0.6199, 0.6823], ["Be", 0.1803, 0.6156, 0.0292], ["Be", 0.6859, 0.1967, 0.1492], ["Be", 0.1208, 0.3862, 0.6152], ["O", 0.7817, 0.4879, 0.5042], ["O", 0.6713, 0.3605, 0.6415], ["Ti", 0.2889, 0.3058, 0.9743], ["O", 0.4396, 0.3964, 0.0356], ["Be", 0.7312, 0.5984, 0.4208], ["O", 0.099, 0.7332, 0.4917], ["O", 0.1196, 0.2819, 0.9701], ["O", 0.423, 0.4366, 0.6398], ["Be", 0.9245, 0.4917, 0.5231], ["O", 0.7108, 0.9466, 0.9094], ["Be", 0.7578, 0.1269, 0.3993], ["Be", 0.7379, 0.5006, 0.6472], ["Be", 0.1049, 0.3898, 0.0839], ["Be", 0.9883, 0.0544, 0.3057], ["Be", 0.35, 0.9797, 0.4908], ["O", 0.6722, 0.8647, 0.5659], ["Be", 0.1446, 0.0487, 0.1224], ["O", 0.4029, 0.7086, 0.6074], ["O", 0.8651, 0.0224, 0.3695], ["O", 0.5821, 0.8139, 0.0223], ["O", 0.566, 0.5764, 0.0358], ["O", 0.0716, 0.5262, 0.0356], ["O", 0.5204, 0.8465, 0.7689], ["O", 0.8066, 0.4601, 0.0812], ["Be", 0.7389, 0.3662, 0.7765], ["Be", 0.5343, 0.3517, 0.5878], ["O", 0.1428, 0.1134, 0.8011], ["O", 0.9388, 0.1028, 0.9297], ["Ti", 0.7959, 0.0715, 0.8381], ["O", 0.5394, 0.9305, 0.3513], ["Be", 0.1924, 0.5221, 0.7875], ["O", 0.8175, 0.213, 0.106], ["O", 0.4205, 0.6604, 0.8791], ["O", 0.9713, 0.6006, 0.6108], ["O", 0.0533, 0.8834, 0.7823], ["O", 0.4032, 0.258, 0.8303], ["O", 0.3531, 0.1659, 0.0611], ["O", 0.635, 0.0949, 0.4765], ["O", 0.8392, 0.9703, 0.1145], ["O", 0.2219, 0.2669, 0.6265], ["Be", 0.7788, 0.9746, 0.2463], ["O", 0.3525, 0.6186, 0.4008], ["Be", 0.5898, 0.8264, 0.2768], ["O", 0.1896, 0.5102, 0.5606], ["Be", 0.546, 0.1208, 0.5902], ["Be", 0.1477, 0.9771, 0.8436], ["Ti", 0.3612, 0.7577, 0.7651], ["O", 0.813, 0.2516, 0.4397], ["O", 0.2806, 0.0971, 0.4659], ["O", 0.0847, 0.4425, 0.7472], ["Be", 0.0362, 0.2269, 0.2314], ["O", 0.2481, 0.383, 0.126], ["O", 0.9238, 0.6728, 0.1997], ["O", 0.4519, 0.2276, 0.5943], ["O", 0.2924, 0.4608, 0.8701], ["O", 0.8391, 0.694, 0.4204], ["Ti", 0.7526, 0.8411, 0.0443], ["Be", 0.1149, 0.6357, 0.5953], ["Be", 0.3179, 0.2257, 0.509], ["O", 0.1701, 0.9795, 0.0005], ["Be", 0.5668, 0.9018, 0.907], ["O", 0.5866, 0.6457, 0.448], ["Be", 0.4719, 0.1108, 0.0161], ["Be", 0.3374, 0.734, 0.4797], ["Be", 0.9793, 0.9818, 0.4805], ["O", 0.6822, 0.0906, 0.2508], ["O", 0.4587, 0.1642, 0.2832], ["O", 0.7118, 0.5785, 0.2704], ["Be", 0.9548, 0.2649, 0.4489], ["Be", 0.961, 0.5053, 0.7237], ["Ti", 0.5834, 0.723, 0.5992], ["O", 0.6027, 0.3997, 0.8543], ["Be", 0.4805, 0.619, 0.3338], ["O", 0.6309, 0.3242, 0.2078], ["Be", 0.8003, 0.9074, 0.6025], ["Ti", 0.4491, 0.7147, 0.0758], ["Ti", 0.5753, 0.2273, 0.8555], ["O", 0.7515, 0.2345, 0.8311], ["Be", 0.1382, 0.1434, 0.6626], ["Be", 0.5878, 0.9556, 0.4852], ["O", 0.5802, 0.361, 0.4463], ["O", 0.0827, 0.9588, 0.3765], ["Ti", 0.6486, 0.4831, 0.1545], ["Be", 0.8985, 0.0972, 0.0748], ["O", 0.2814, 0.8922, 0.8237], ["O", 0.5919, 0.0904, 0.7382], ["O", 0.3375, 0.8415, 0.0548]]}, "run_times": ["r²SCAN and HSE06 on the channel's crystal in our DFT code (8 atoms): 8 s on 16 vCPUs (Intel Xeon).", "melt, quench and vibrations of the glass with PET-MAD, 6 runs (132 atoms): 2,782 to 10,249 s each on 4 vCPUs (AMD EPYC).", "r²SCAN relaxation of the glass in our DFT code, 6 runs (132 atoms): 163 to 365 s each on 16 vCPUs (AMD EPYC, Intel Xeon).", "levels of the glass in our DFT code, once with HSE06 and twice with dielectric-dependent PBE0, 6 runs (132 atoms): 193 to 381 s each on 16 vCPUs (AMD EPYC).", "melt and quench of the insulator on the channel with PET-MAD, 10 runs (301 atoms): 972 to 2,276 s each on 16 vCPUs (AMD EPYC).", "r²SCAN relaxation of the stack in our DFT code, 10 runs (397 atoms): 148 to 316 s each on 16 vCPUs (AMD EPYC, Intel Xeon)."]}